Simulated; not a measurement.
{"material": "ZnO with Li on 25% of the cation sites and In on 25% of the cation sites, stress-free", "series": ["ZnO with 12 Li on cation sites and 12 X on cation sites, in a cell of 48 formula units, stress-free: the element X changes", "ZnO with n Li on cation sites and n In on cation sites, in a cell of 48 formula units, stress-free: the number n changes"], "method": "Plane-wave PAW DFT in our DFT code, with static nuclei, in a neutral periodic cell of 48 formula units, Zn24Li12In12O48. Structures were searched with the learned potential PET-MAD, which also proposed the steps, and relaxed on r²SCAN+rVV10's forces at the k-point (¼, ¼, ¼). Values in r²SCAN, PBEsol and LDA are each relaxed again in that functional, on its own lattice, and HSE06's are single points on the r²SCAN+rVV10 structures. Energies, gaps and charges are taken on four k-points that include Γ, after a search for lower electronic states, which also tries spin in the main method, and in the others if the gap is narrow. A gap is between the last filled and the first empty level there, a defect's included. The smooth cutoff is centred at 570 eV, or 510 eV in HSE06. The cell's size and c/a are free, and it keeps its hexagonal shape. The cations are in one fixed quasi-random arrangement. Coordinations are Hoppe's effective ones, with their weighted bond lengths. The dopants' and vacancies' sites aren't searched again in the reversed state, so it can differ in energy. Uniform reversal is a climbing elastic band on which the columns of atoms along c are held in step. The atoms are otherwise free. A barrier is its top over the starting state. That top wasn't tested for a second unstable direction, so a lower way may lie beside it. The polarisation is half the charge that a reversal moves along c, by Berry phases. Those phases, and the images' and the reversed state's energies, are at (¼, ¼, ¼). The steepest slope is the field along c at which the band's own path would run downhill throughout. Nothing is relaxed in a field, so it only estimates the intrinsic coercive field. Real films switch by nuclei and moving walls, at lower fields. The free path holds no atoms, and its barrier depends on the cell's size. It was searched with PET-MAD, on which its way between the saddles rests. The other methods have only the saddle that is highest in the main one.", "known_errors": ["The checks against measurements give mean differences, for r²SCAN+rVV10 unless another method is named. Our marks were set beforehand. A value's is in brackets, and changes between compositions or stresses have to be within 50% of their size, with 80% going the right way.", "The polarisation, against the remanent one of AlScN, AlBN, AlYN, AlGdN, GaScN and ZnMgO films: 7% off on 15 values (mark 10%); the changes are 37% off; 6 of 6 go the right way. This met our marks.", "The steepest slope of a uniform reversal's energy against its polarisation, in stress-free cells, against alloy films' coercive fields: 4.0 times as large on 9 values (mark 50%). This missed our marks. In clamped AlScN it's 6 times. Films switch by nuclei and moving walls.", "That slope's relative changes, against those of coercive fields: the changes are 39% off; 12 of 14 go the right way. This met our marks.", "Barriers have no measured values. Other dopants weren't checked, nor the effects of vacancies.", "VASP's r²SCAN+rVV10 differs by 1% on 6 barriers (of 228 meV per formula unit on average).", "In undoped crystals, on 24 barriers (of 409 meV per formula unit on average), the differences from the RPA are 3% for r²SCAN+rVV10, 4% for r²SCAN, 8% for PBEsol, 4% for LDA and 2% for HSE06.", "The free path is searched twice, the second time harder, and the lower sound one is kept. ", "Our DFT code warns that the Berry phases' mesh is coarse, but 2×2×4 k-points changed 7 polarisations by 0.2% at most.", "Another quasi-random arrangement of the dopants changed 12 uniform barriers by 4% on average, and 19 meV per formula unit at most."], "starting_state": {"r²SCAN+rVV10": {"a_A": 3.315, "c_A": 5.076, "c_over_a": 1.531, "mean_u": 0.3964, "least_and_most_buckling_of_a_column_A": [0.23, 0.74], "volume_per_cation_site_A3": 24.16, "by_element": {"Zn": {"coordination": 3.9, "bond_A": 1.964, "bader_charge_e": 1.27}, "Li": {"coordination": 3.6, "bond_A": 1.949, "bader_charge_e": 0.89}, "In": {"coordination": 4.2, "bond_A": 2.089, "bader_charge_e": 1.85}, "O": {"coordination": 3.9, "bond_A": 1.995, "bader_charge_e": -1.32}}}, "gap_eV": {"r²SCAN+rVV10": 0.91, "HSE06": 2.01}}, "uniform_reversal": {"by the layered hexagonal structure": {"motion": "Each buckled layer flattens, and buckles the other way.", "barrier_meV_per_formula_unit": {"r²SCAN+rVV10": 38.6, "r²SCAN": 44.9, "PBEsol": 46.3, "LDA": 45.9, "HSE06": 54.0}, "polarisation_uC_per_cm2": {"r²SCAN+rVV10": 68.6, "r²SCAN": 69.4, "PBEsol": 71.2, "LDA": 72.2}, "steepest_slope_as_a_field_there_and_back_MV_per_cm": {"r²SCAN+rVV10": [5.7, 6.5], "r²SCAN": [6.4, 7.1], "PBEsol": [6.5, 7.0], "LDA": [6.7, 7.2]}, "reversed_state's_energy_meV_per_formula_unit": {"r²SCAN+rVV10": 2.4, "r²SCAN": 2.7, "PBEsol": 3.8, "LDA": 3.0}, "r²SCAN+rVV10": {"anions'_mean_travel_against_the_cations_A": 1.046, "effective_charge_of_an_anion_over_that_travel_e": -1.98, "images": {"charge_switched_uC_per_cm2": [0.0, 5.9, 13.2, 22.4, 33.8, 47.8, 63.6, 77.9, 97.2, 111.8, 122.7, 130.8, 137.3], "energy_meV_per_formula_unit": [0.0, 1.7, 6.6, 14.3, 23.8, 32.5, 37.3, 38.8, 33.5, 21.5, 10.9, 4.5, 2.4], "largest_force_left_eV_per_A": 0.03}}, "top": {"r²SCAN+rVV10": {"a_A": 3.487, "c_A": 4.476, "c_over_a": 1.284, "mean_u": 0.5134, "least_and_most_buckling_of_a_column_A": [-0.11, -0.03], "volume_per_cation_site_A3": 23.56, "by_element": {"Zn": {"coordination": 4.1, "bond_A": 2.011, "bader_charge_e": 1.29}, "Li": {"coordination": 3.9, "bond_A": 2.022, "bader_charge_e": 0.9}, "In": {"coordination": 4.7, "bond_A": 2.113, "bader_charge_e": 1.86}, "O": {"coordination": 4.3, "bond_A": 2.046, "bader_charge_e": -1.34}}}, "gap_eV": {"r²SCAN+rVV10": 0.69, "HSE06": 1.79}}}}, "lowest_free_path_found": {"search": "PET-MAD relaxed 10 paths, towards 1 reversed state. The one that was kept, by its r²SCAN+rVV10 top, began as the route by the layered hexagonal structure, taken by single columns. It has 10 high summits in PET-MAD, of which r²SCAN+rVV10 refined 1.", "barrier_meV_per_formula_unit": {"r²SCAN+rVV10": 22.3, "r²SCAN": 24.1, "PBEsol": 26.2, "LDA": 26.4, "HSE06": 27.6}, "r²SCAN+rVV10": {"barrier_eV_per_cell": 1.07, "barrier_over_the_lowest_uniform_one": 0.58, "columns_at_the_top": {"under a fifth of the way": 6, "on their way": 18, "over four fifths of the way": 0}}, "top": {"r²SCAN+rVV10": {"a_A": 3.432, "c_A": 4.693, "c_over_a": 1.368, "mean_u": 0.4846, "least_and_most_buckling_of_a_column_A": [-0.28, 0.46], "volume_per_cation_site_A3": 23.93, "by_element": {"Zn": {"coordination": 3.9, "bond_A": 1.976, "bader_charge_e": 1.28}, "Li": {"coordination": 3.7, "bond_A": 1.992, "bader_charge_e": 0.9}, "In": {"coordination": 4.7, "bond_A": 2.109, "bader_charge_e": 1.87}, "O": {"coordination": 4.0, "bond_A": 2.018, "bader_charge_e": -1.33}}}, "gap_eV": {"r²SCAN+rVV10": 0.86, "HSE06": 1.98}}}, "changes": {"from": "ZnO, stress-free", "the barrier to uniform reversal by the layered hexagonal structure, in meV per formula unit": {"r²SCAN+rVV10": -69.0, "r²SCAN": -73.9, "PBEsol": -75.4, "LDA": -78.5, "HSE06": -77.2, "methods_agree_on_the_sign": "yes"}, "the barrier on the lowest free path found, in meV per formula unit": {"r²SCAN+rVV10": -44.6, "r²SCAN": -37.8, "PBEsol": -33.6, "LDA": -40.8, "HSE06": -28.1, "methods_agree_on_the_sign": "yes"}, "the polarisation that reverses by the layered hexagonal structure, in μC/cm²": {"r²SCAN+rVV10": -16.8, "r²SCAN": -15.5, "PBEsol": -14.4, "LDA": -16.1, "methods_agree_on_the_sign": "yes"}}, "r²SCAN+rVV10_structure_at_the_top_by_the_layered_hexagonal_structure": {"cell_A": [[10.46, 0.0, 0.0], [0.0, 12.078, 0.0], [0.0, 0.0, 8.952]], "fractional_positions": {"Zn": "0.0124 0.0068 0.9889; 0.1703 0.2423 0.9812; 0.0153 0.0067 0.4547; 0.1669 0.2433 0.4576; 0.0133 0.1628 0.7240; 0.1703 0.4044 0.7329; 0.9876 0.6715 0.2205; 0.0035 0.4965 0.4679; 0.9800 0.6540 0.7196; 0.3231 0.1575 0.2286; 0.4942 0.4136 0.2167; 0.4937 0.2442 0.4771; 0.5014 0.9297 0.2097; 0.5033 0.9631 0.7395; 0.8405 0.2415 0.9644; 0.6784 0.9979 0.4737; 0.8444 0.2424 0.4767; 0.6710 0.1750 0.7153; 0.8354 0.4061 0.7167; 0.6555 0.4997 0.9528; 0.8475 0.9199 0.2136; 0.6612 0.4985 0.4894; 0.8252 0.7546 0.4729; 0.6811 0.6503 0.7218", "Li": "0.0107 0.1645 0.2171; 0.1792 0.4022 0.2111; 0.1737 0.9331 0.2194; 0.1897 0.9341 0.7239; 0.3331 0.0009 0.0037; 0.3360 0.0062 0.4392; 0.3269 0.1901 0.7003; 0.4996 0.4157 0.7196; 0.3352 0.4934 0.9528; 0.3128 0.6435 0.7144; 0.6816 0.9974 0.9745; 0.8260 0.7546 0.9684", "In": "0.0083 0.4949 0.9765; 0.1522 0.7659 0.9526; 0.1481 0.7663 0.4884; 0.4900 0.2481 0.9565; 0.4774 0.7661 0.9184; 0.3216 0.6656 0.2200; 0.3307 0.4867 0.4848; 0.4776 0.7730 0.5300; 0.6680 0.1601 0.2229; 0.8276 0.4139 0.2283; 0.6557 0.6757 0.2198; 0.8475 0.9218 0.7371", "O": "0.0016 0.0015 0.2272; 0.1715 0.2462 0.2215; 0.0031 0.1664 0.4844; 0.1534 0.4094 0.4770; 0.0173 0.0023 0.7301; 0.1660 0.2487 0.7302; 0.0007 0.1689 0.9706; 0.1759 0.4116 0.9753; 0.9965 0.5061 0.2207; 0.1503 0.7526 0.2318; 0.9856 0.6602 0.4731; 0.1766 0.9297 0.4846; 0.9939 0.4922 0.7333; 0.1439 0.7269 0.7214; 0.9875 0.6677 0.9803; 0.1743 0.9283 0.9752; 0.3415 0.0004 0.2267; 0.4953 0.2478 0.2235; 0.3335 0.1683 0.4799; 0.5088 0.4085 0.4658; 0.3681 0.8639 0.7367; 0.5083 0.2492 0.7237; 0.3294 0.1557 0.9648; 0.4995 0.4194 0.9869; 0.3338 0.4966 0.2438; 0.4857 0.7629 0.2370; 0.3195 0.6692 0.4736; 0.5093 0.9346 0.4850; 0.3282 0.4876 0.7144; 0.5029 0.6771 0.7194; 0.3195 0.6678 0.9857; 0.5191 0.9256 0.9791; 0.6774 0.9894 0.2376; 0.8405 0.2454 0.2303; 0.6705 0.1688 0.4669; 0.8335 0.4166 0.4699; 0.6738 0.0131 0.7211; 0.8372 0.2470 0.7230; 0.6719 0.1687 0.9827; 0.8252 0.4136 0.9833; 0.6581 0.5022 0.2332; 0.8298 0.7569 0.2377; 0.6579 0.6696 0.4682; 0.8440 0.9169 0.4873; 0.6782 0.4894 0.7221; 0.8263 0.7451 0.7196; 0.6527 0.6660 0.9831; 0.8455 0.9159 0.9697"}}, "run_times": ["one route's r²SCAN+rVV10 relaxations and elastic bands in our DFT code, with starts and steps from PET-MAD (96 atoms): 715 s on 8 vCPUs (AMD EPYC 9755).", "a search for paths with PET-MAD, and its r²SCAN+rVV10 saddles in our DFT code, 2 runs (96 atoms): 2,914 to 8,154 s each on 16 vCPUs (AMD EPYC 9755).", "r²SCAN+rVV10 single points in our DFT code, with a search for lower electronic states and Bader charges (96 atoms): 1,015 s on 8 vCPUs (AMD EPYC 9755).", "the phases, bands and saddle relaxed again in r²SCAN, in our DFT code, with steps from PET-MAD (96 atoms): 487 s on 8 vCPUs (AMD EPYC 9755).", "r²SCAN single points in our DFT code, with a search for lower electronic states (96 atoms): 372 s on 8 vCPUs (AMD EPYC 9755).", "the phases, bands and saddle relaxed again in PBEsol, in our DFT code, with steps from PET-MAD (96 atoms): 550 s on 8 vCPUs (AMD EPYC 9755).", "PBEsol single points in our DFT code, with a search for lower electronic states (96 atoms): 603 s on 8 vCPUs (AMD EPYC 9755).", "the phases, bands and saddle relaxed again in LDA, in our DFT code, with steps from PET-MAD (96 atoms): 509 s on 8 vCPUs (AMD EPYC 9755).", "LDA single points in our DFT code, with a search for lower electronic states (96 atoms): 512 s on 8 vCPUs (AMD EPYC 9755).", "HSE06 single points in our DFT code, with a search for lower electronic states (96 atoms): 117 s on one H100.", "r²SCAN+rVV10 single points in our DFT code, with a search for lower electronic states and Berry phases (96 atoms): 181 s on 8 vCPUs (AMD EPYC 9755).", "r²SCAN single points in our DFT code, with a search for lower electronic states and Berry phases (96 atoms): 196 s on 8 vCPUs (AMD EPYC 9755).", "PBEsol single points in our DFT code, with a search for lower electronic states and Berry phases (96 atoms): 149 s on 8 vCPUs (AMD EPYC 9755).", "LDA single points in our DFT code, with a search for lower electronic states and Berry phases (96 atoms): 140 s on 8 vCPUs (AMD EPYC 9755)."]}